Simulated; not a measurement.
{"property": "hyperfine couplings of a paramagnetic defect, as ESR and ENDOR would see them", "host": "α-quartz SiO₂", "formula": "SiO2", "defect": "vanadium (V, which isn't a vacancy) on a site of Si", "symbol": "V_Si", "charge": -1, "spin_S": "1", "method": "Every coupling is calculated by DFT, and not measured, in the plane-wave PAW program VASP 6.6.1 (a patched build), with the tensors as in Szász, Hornos, Marsman and Gali (Phys. Rev. B 88, 075202). Each is under its method's name: the screened hybrid HSE06; DD-PBE0, an unscreened hybrid with a share of 1/ε∞ = 0.417 of exact exchange (with ε∞ from r²SCAN in our DFT code); the meta-GGA r²SCAN; or the GGA PBEsol. With less exact exchange a trapped carrier tends to spread further. The cell has 144 sites, on r²SCAN's lattice from our DFT code, with the Γ point alone, a cutoff of 400 eV and the PAW files O, Si_GW and V_pv. The starting structure and the spin came from an earlier search over sites, shapes and spins, in r²SCAN and HSE06 in our DFT code. HSE06 relaxed it at that spin, aiming at forces under 0.05 eV/Å. Each method was then made self-consistent at that one structure and spin, from HSE06's orbitals. The contact term includes VASP's perturbative term for the core's polarisation at O and V, which VASP finds with a GGA's potential in every method. It leaves out the frozen core's polarisation at Si. No zero-field splitting is given, since this method can't give one for spins on heavier atoms or on separate anions. The calculation is scalar-relativistic, with no spin–orbit coupling, and so has no g shift and no orbital term. It has no vibrations either. Nuclear spins, moments and abundances are from EasySpin's table, after Stone (IAEA INDC(NDS)-0658 and 0650). For V the quadrupole moment is from Stone's later table (INDC(NDS)-0833).", "lab_check": "For transition-metal guests' own nuclei, the method missed its check against 28 measured couplings: HSE06's median error in a coupling's size was 39%, with 8 within 30%. DD-PBE0's was 39%, r²SCAN's 51% and PBEsol's 48%. Even the 16 d³ and d⁵ ions of V to Fe, which have little orbital moment, were all too small in size in HSE06, by 30 to 57%. The 5 d⁷ and d⁸ ions of Co, Ni and Cu, whose orbital term is left out, were all too large, by 15 to 216%. For nuclei other than transition-metal guests' own, the method passed its check against 73 measured couplings of 45 centres: HSE06's median error in a coupling's size was 7%, with 65 within 30%. DD-PBE0's was 7%, r²SCAN's 10% and PBEsol's 19%. HSE06's median error in 16 measured quadrupole couplings' sizes was 8%, and 58 of 71 centres had the point group of their source's model. Signs weren't checked, and many of the measured values were read from abstracts or from others' tables. Another 8 measured centres have no finished calculation.", "known_error": "In tests in HSE06 on a few centres, the largest coupling of the atom with the most spin changed by up to 7% in a cell twice as large (5 centres, in SiC, AlN, Si₃N₄ and HfO₂), by up to 3% with a higher cutoff and finer grids (9 centres), and by under 1% when relaxed further (10). In the first two of those tests, weaker couplings changed by up to 11% and 6%. All of those were at the Γ point. For five more centres in smaller cells of InGaZnO₄, In₂O₃ and ZnO, three of them at a mean-value point, the higher cutoff and finer grids changed none by over 4%. In narrower gaps the spin reaches further, and the errors are larger: for Se⁺ in Si, in PBEsol, 512 sites on a mesh changed the nearest Si's coupling by about 20%, and a weaker one by over a factor of two. Each PAW file was tested on a few small radicals or free ions, against all-electron X2C in PySCF in the same functional, with the coupling's operator by our own code. Each isotope below has VASP's error in a for the worst test with s-like spin, and for the worst with pure p or d spin, whose a comes from polarisation alone, where there was such a test. Those errors are percentages of the all-electron HSE06 value, and a positive one lies on the side away from zero. With p or d spin, much of r²SCAN's and PBEsol's difference from HSE06 in a is this error in the core's treatment, so b and the atoms' spins compare the functionals more fairly. The field gradients weren't tested in that way. Quadrupole couplings of B, Zn, Ga, Ge and In may be somewhat off. Searching 47 defects again, with three times the random moves, found a state that was over 0.1 eV lower at 5 of their 154 stable charges (3%), all in oxides.", "definitions": "Couplings are for H = S·A·I, with the state's whole spin S, and include the sign of the isotope's magnetic moment. The isotropic part a is the contact term. The axial part b is half of the dipolar principal value of largest size, so an axial tensor has a + 2b along its axis and a − b across it. At g = 2, 28.0 MHz splits a line by 1 mT. Vzz is the electric field gradient's principal value of largest size, and η is |Vxx − Vyy|/|Vzz|. In the methods other than HSE06, b and Vzz are from the principal values whose axes lie nearest to HSE06's. An atom's spin is the net spin, in electrons, of all the space that is nearer to it than to any other atom, so a vacancy's is shared among its neighbours. The parts by angular momentum are those within its PAW sphere, which misses much of a diffuse orbital and can take in some of a neighbour's. Places are in Å from the defect's middle. They and the axes are in the Cartesian frame of the primitive cell below. A small v is a vacancy.", "notes": ["Spin lies in the d shell of V. Except in high-spin d⁵ and octahedral d³, the missing orbital term can change its couplings by up to a factor of three, or even their sign."], "structure_in_HSE06": {"in_words": "One V lies on a 4-fold site of Si, with 4 O at 1.86 Å.", "atoms_as_element_x_y_z_spin": ["V 0.00 0.00 0.00 1.82", "O -0.65 1.62 -0.63 0.04", "O 1.73 0.28 0.62 0.04", "O -0.04 -1.24 -1.39 0.04", "O -1.04 -0.66 1.40 0.04"]}, "spin_on_all_atoms_by_element": {"HSE06": {"O": 0.17, "Si": 0.02, "V": 1.82}, "DD-PBE0": {"O": 0.15, "Si": 0.01, "V": 1.83}, "r²SCAN": {"O": 0.18, "Si": 0.02, "V": 1.8}, "PBEsol": {"O": 0.2, "Si": 0.03, "V": 1.77}}, "isotopes": {"⁵¹V": {"I": "7/2", "γ/2π_MHz/T": 11.213, "Q_barn": -0.052, "natural_abundance_percent": 99.75, "tests_on_radicals": {"with pure d spin": {"all_electron_a_in_HSE06_MHz": -278, "VASP's_error_percent": {"HSE06": 1, "PBEsol": 5}}}}, "²⁹Si": {"I": "1/2", "γ/2π_MHz/T": -8.465, "natural_abundance_percent": 4.6832, "tests_on_radicals": {"with s-like spin": {"all_electron_a_in_HSE06_MHz": -416, "VASP's_error_percent": {"HSE06": 1, "r²SCAN": -5, "PBEsol": 2}}, "with pure p spin": {"all_electron_a_in_HSE06_MHz": -145, "VASP's_error_percent": {"HSE06": 3, "r²SCAN": -15, "PBEsol": 8}}, "VASP's_error_in_b_in_HSE06_percent": -1}}, "¹⁷O": {"I": "5/2", "γ/2π_MHz/T": -5.774, "Q_barn": -0.0256, "natural_abundance_percent": 0.038, "tests_on_radicals": {"with s-like spin": {"all_electron_a_in_HSE06_MHz": -275, "VASP's_error_percent": {"HSE06": 3, "r²SCAN": 15, "PBEsol": 6}}, "with pure p spin": {"all_electron_a_in_HSE06_MHz": -58.8, "VASP's_error_percent": {"HSE06": 5, "r²SCAN": 69, "PBEsol": 19}}, "VASP's_error_in_b_in_HSE06_percent": 2}}}, "about_the_shells": "No symmetry was imposed on the runs. The approximate point group has those of the crystal's operations that keep the nearby atoms within 0.07 Å (0.2 Å in a flexible network, if its bonds match), and the main spins and their couplings within 15%, in HSE06 or on a mesh if one was run. Spins and tensors are averaged over it, since the supercell and its k-point often have less symmetry than the defect. Where they split like nuclei by more than that, the group found is too low. A shell is the nuclei of one element that lie about as far from the defect's middle and whose principal values match within about 5% of the largest, by symmetry or by chance. Its values are their mean, and its place, neighbours and axis are those of one of them. Only the defect's own atoms, those with the most spin and the most strongly coupled are given, and none that lies nearly as close to the defect's image in the next cell. The values are for one frozen structure, whose spin can be gathered on fewer atoms than ESR finds. A real centre that hops or tunnels between like distortions shows their average, and one on another of the host's sites may differ.", "approximate_point_group": "C2", "shells": [{"nucleus": "⁵¹V", "count": 1, "role": "the defect's own and the one with the most spin in HSE06", "place_Å": "0.00 0.00 0.00", "neighbours": "4 O at 1.86 Å", "spin_on_each_atom": {"HSE06": 1.816, "DD-PBE0": 1.834, "r²SCAN": 1.802, "PBEsol": 1.769}, "spin_in_its_sphere_in_HSE06": {"s": 0.01, "p": 0.009, "d": 1.803}, "isotropic_a_MHz": {"HSE06": -126, "DD-PBE0": -136, "PBEsol": -114}, "core's_part_of_a_in_HSE06_MHz": -228, "axial_b_MHz": {"HSE06": 0.96, "DD-PBE0": 0.87, "r²SCAN": 1.1, "PBEsol": 1.42}, "principal_values_in_HSE06_MHz": [-128, -126, -124], "quadrupole_coupling_eQVzz/h_MHz": {"HSE06": -0.53, "DD-PBE0": -0.57, "r²SCAN": -0.55, "PBEsol": -0.4}, "η_in_HSE06": 0.31}, {"nucleus": "²⁹Si", "count": 2, "place_Å": "-1.59 2.02 -1.83", "from_the_nearest_atom_with_the_most_spin_Å": 3.16, "neighbours": "4 O at 1.58 to 1.63 Å", "spin_on_each_atom": {"HSE06": 0.005, "DD-PBE0": 0.004, "r²SCAN": 0.005, "PBEsol": 0.007}, "spin_in_its_sphere_in_HSE06": {"s": 0.001, "p": 0.002, "d": 0.001}, "isotropic_a_MHz": {"HSE06": -6.33, "DD-PBE0": -5.21, "r²SCAN": -7.56, "PBEsol": -9.26}, "axial_b_MHz": {"HSE06": -0.77, "DD-PBE0": -0.76, "r²SCAN": -0.78, "PBEsol": -0.78}, "principal_values_in_HSE06_MHz": [-7.86, -5.94, -5.19], "axis_of_b_in_HSE06": "-0.42 0.68 -0.60"}, {"nucleus": "²⁹Si", "count": 2, "place_Å": "0.94 -2.38 -1.86", "from_the_nearest_atom_with_the_most_spin_Å": 3.16, "neighbours": "4 O at 1.58 to 1.63 Å", "spin_on_each_atom": {"HSE06": 0.004, "DD-PBE0": 0.004, "r²SCAN": 0.005, "PBEsol": 0.006}, "spin_in_its_sphere_in_HSE06": {"s": 0.001, "p": 0.002, "d": 0.001}, "isotropic_a_MHz": {"HSE06": -5.74, "DD-PBE0": -4.74, "r²SCAN": -6.87, "PBEsol": -8.35}, "axial_b_MHz": {"HSE06": -0.74, "DD-PBE0": -0.74, "r²SCAN": -0.75, "PBEsol": -0.74}, "principal_values_in_HSE06_MHz": [-7.23, -5.38, -4.61], "axis_of_b_in_HSE06": "-0.30 0.69 0.66"}, {"nucleus": "¹⁷O", "count": 4, "place_Å": "-0.65 1.62 -0.63", "from_the_nearest_atom_with_the_most_spin_Å": 1.86, "neighbours": "1 Si at 1.58 Å and 1 V at 1.86 Å", "spin_on_each_atom": {"HSE06": 0.04, "DD-PBE0": 0.037, "r²SCAN": 0.042, "PBEsol": 0.047}, "spin_in_its_sphere_in_HSE06": {"s": -0.001, "p": 0.011}, "isotropic_a_MHz": {"HSE06": 3.91, "DD-PBE0": 3.63, "r²SCAN": 1.31, "PBEsol": 4.93}, "core's_part_of_a_in_HSE06_MHz": 1.31, "axial_b_MHz": {"HSE06": 1.31, "DD-PBE0": 1.2, "r²SCAN": 1.35, "PBEsol": 1.45}, "principal_values_in_HSE06_MHz": [6.52, 3.12, 2.09], "axis_of_b_in_HSE06": "-0.46 0.77 -0.45", "quadrupole_coupling_eQVzz/h_MHz": {"HSE06": -3.18, "DD-PBE0": -3.24, "r²SCAN": -2.95, "PBEsol": -2.97}, "η_in_HSE06": 0.44}, {"nucleus": "¹⁷O", "count": 2, "place_Å": "-0.74 2.57 -3.10", "from_the_nearest_atom_with_the_most_spin_Å": 4.1, "neighbours": "2 Si at 1.60 to 1.63 Å", "spin_on_each_atom": {"HSE06": 0.001, "DD-PBE0": 0.001, "r²SCAN": 0.001, "PBEsol": 0.001}, "isotropic_a_MHz": {"HSE06": -0.55, "DD-PBE0": -0.43, "r²SCAN": -0.74, "PBEsol": -0.98}, "core's_part_of_a_in_HSE06_MHz": 0.02, "axial_b_MHz": {"HSE06": -0.19, "DD-PBE0": -0.19, "r²SCAN": -0.19, "PBEsol": -0.2}, "principal_values_in_HSE06_MHz": [-0.94, -0.38, -0.34], "axis_of_b_in_HSE06": "0.20 -0.59 0.78", "quadrupole_coupling_eQVzz/h_MHz": {"HSE06": -5.13, "DD-PBE0": -5.22, "r²SCAN": -4.89, "PBEsol": -4.87}, "η_in_HSE06": 0.31}, {"nucleus": "¹⁷O", "count": 4, "place_Å": "-3.49 0.13 0.67", "from_the_nearest_atom_with_the_most_spin_Å": 3.56, "neighbours": "2 Si at 1.60 to 1.63 Å", "spin_on_each_atom": {"HSE06": 0.0, "DD-PBE0": 0.0, "r²SCAN": 0.0, "PBEsol": 0.001}, "isotropic_a_MHz": {"HSE06": -0.34, "DD-PBE0": -0.23, "r²SCAN": -0.37, "PBEsol": -0.61}, "core's_part_of_a_in_HSE06_MHz": 0.01, "axial_b_MHz": {"HSE06": -0.23, "DD-PBE0": -0.23, "r²SCAN": -0.21, "PBEsol": -0.23}, "principal_values_in_HSE06_MHz": [-0.79, -0.13, -0.08], "axis_of_b_in_HSE06": "0.98 -0.12 -0.14", "quadrupole_coupling_eQVzz/h_MHz": {"HSE06": -5.42, "DD-PBE0": -5.5, "r²SCAN": -5.18, "PBEsol": -5.15}, "η_in_HSE06": 0.21}, {"nucleus": "¹⁷O", "count": 2, "place_Å": "1.93 -1.84 -3.03", "from_the_nearest_atom_with_the_most_spin_Å": 4.04, "neighbours": "2 Si at 1.61 to 1.63 Å", "spin_on_each_atom": {"HSE06": 0.001, "DD-PBE0": 0.001, "r²SCAN": 0.001, "PBEsol": 0.001}, "isotropic_a_MHz": {"HSE06": -0.37, "DD-PBE0": -0.29, "r²SCAN": -0.5, "PBEsol": -0.61}, "core's_part_of_a_in_HSE06_MHz": 0.04, "axial_b_MHz": {"HSE06": -0.21, "DD-PBE0": -0.2, "r²SCAN": -0.21, "PBEsol": -0.22}, "principal_values_in_HSE06_MHz": [-0.79, -0.17, -0.15], "axis_of_b_in_HSE06": "-0.56 0.45 0.70", "quadrupole_coupling_eQVzz/h_MHz": {"HSE06": -5.18, "DD-PBE0": -5.26, "r²SCAN": -4.94, "PBEsol": -4.91}, "η_in_HSE06": 0.27}, {"nucleus": "²⁹Si", "count": 2, "place_Å": "-2.52 -0.31 -3.59", "from_the_nearest_atom_with_the_most_spin_Å": 4.39, "neighbours": "4 O at 1.61 to 1.62 Å", "spin_on_each_atom": {"HSE06": 0.0, "DD-PBE0": 0.0, "r²SCAN": 0.0, "PBEsol": 0.0}, "isotropic_a_MHz": {"HSE06": -0.17, "DD-PBE0": -0.12, "r²SCAN": -0.24, "PBEsol": -0.38}, "axial_b_MHz": {"HSE06": -0.18, "DD-PBE0": -0.18, "r²SCAN": -0.18, "PBEsol": -0.18}, "principal_values_in_HSE06_MHz": [-0.54, 0.03, 0.0], "axis_of_b_in_HSE06": "0.57 0.09 0.82"}], "agreement_between_methods": {"about": "Each is against HSE06. The overlap is 1 − Σ|s − s′|/Σ(|s| + |s′|) over all atoms, and is 1 where their spins are the same. The counts and the mean are over the shells above that have a principal value of 5 MHz or more in HSE06, and the mean is of the changes' sizes, in the principal value whose axis lies nearest to that of HSE06's largest.", "DD-PBE0": {"overlap_of_the_atoms'_spins": 0.99, "shells_with_the_same_sign_of_a": "4 of 4", "same_strongest_shell": true, "mean_change_in_the_largest_principal_value_percent": 11}, "r²SCAN": {"overlap_of_the_atoms'_spins": 0.99, "shells_with_the_same_sign_of_a": "4 of 4", "same_strongest_shell": true, "mean_change_in_the_largest_principal_value_percent": 23}, "PBEsol": {"overlap_of_the_atoms'_spins": 0.98, "shells_with_the_same_sign_of_a": "4 of 4", "same_strongest_shell": true, "mean_change_in_the_largest_principal_value_percent": 26}}, "host_crystal": {"space_group": "P3_221", "primitive_cell_Å": ["4.9192 0.0000 0.0000", "-2.4596 4.2602 0.0000", "0.0000 0.0000 5.4160"], "supercell_matrix": [[-2, 1, 0], [-2, -3, 0], [2, 1, 2]], "nearest_image_Å": 13}, "run_times": ["a rough start in PBEsol or PBEsol+U, an HSE06 relaxation, and the couplings in HSE06 and then in the three other methods, in VASP (144 atoms): 2,894 s on 16 vCPUs (Intel Xeon)."]}